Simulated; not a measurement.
{"formula": "YCu3Te3", "space_group": "R-3", "property": "band gap under pressure", "method": {"name": "r²SCAN, from cells of slightly less and more volume with the shape and atoms relaxed, at 0 K", "program": "dft", "known_error": "In our tests of r²SCAN on nine mostly stiff crystals without moments, the gap's dE/d ln V was on average 1.0 eV from the measured one and its dE/dP 7 meV per GPa, though a soft crystal's error per GPa can be many times that."}, "notes": ["The slopes leave out spin–orbit coupling, which can change them.", "The remaining notes are on the crystal's structure and ground state.", "r²SCAN puts Cu's and Ag's filled d levels too high, so such a compound's gap is typically 0.6 to 1.1 eV too narrow, and can close.", "With spin–orbit coupling a gap in r²SCAN is usually too narrow, so it needn't be nearer the real one than the gap without."], "caution": "Some of these results are doubtful; see the notes after them.", "structure": {"cell": {"a": 7.406, "c": 21.116}, "sites": [["Y", "6c", 0, 0, 0.163], ["Cu", "18f", 0.0216, 0.3706, 0.6271], ["Te", "18f", 0.0069, 0.3207, 0.4173]], "relaxed_in": "r²SCAN", "starting_structure": "a calculated one from the Materials Project"}, "values": {"gap_slope_with_pressure_meV_per_GPa": null, "gap_slope_with_log_volume_eV": null, "least_direct_gap_slope_with_log_volume_eV": null, "hydrostatic_bulk_modulus_GPa": 51.0}, "ground_state": {"method": "r²SCAN", "program": "dft", "energy_above_hull_meV_per_atom": 45, "band_gap_eV": 0.89, "band_gap_with_spin_orbit_eV": 0.68, "magnetic_order": "none"}, "notes_on_the_results": {"notes": ["With 2% less and more volume (steps of 0.02 in ln V), and the shape and atoms relaxed, the pressure changes by +1.09 and −0.95 GPa, which is a bulk modulus of 51.0 GPa. Each 1% of volume changes a by 0.32% and c by 0.37%.", "The r²SCAN gap changes by −49 meV when squeezed and by +62 meV when stretched. Those make no single slope. The squeezed side alone gives a dE/d ln V of 2.47 eV and the stretched side 3.11, and neither counts as a result.", "The least direct gap changes by −19 meV when squeezed and by +29 meV when stretched. Those make no single slope. The squeezed side alone gives a dE/d ln V of 0.97 eV and the stretched side 1.44, and neither counts as a result.", "The remaining notes are on the crystal's structure and ground state.", "Another structure of this formula, one built by analogy with a form of ErCu₃Te₃, in space group Pnnm, lies 30 meV per atom below the crystal."]}, "run_times": {"this_property": ["r²SCAN relaxation in a fixed cell, 5 runs (14 atoms, 5×5×5 k-mesh): from 15 s (3 steps) to 24 s (5 steps) on 16 vCPUs, summing to 95 s.", "r²SCAN single point with band energies, 3 runs (14 atoms, 81 k-points, bands at 15 k-points): 11 to 32 s each on 4 vCPUs, summing to 74 s.", "Together these used 30 vCPU-minutes."]}}